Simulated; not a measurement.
{"formula": "Sm3InS6", "space_group": "Pnnm", "property": "surface energy and band edges", "of": {"face": "(0 1 0)", "termination": "Sm, with S at 0.49 Å and S at 1.05 Å beneath it as cut"}, "method": {"name": "r²SCAN on a slab, with HSE06 for the band edges that are marked so", "program": "our DFT code", "known_error": "In our tests on ten faces, ionisation energies were on average 0.4 eV off in HSE06 and 0.8 in r²SCAN, and up to 1.1 and 1.7 too low (MgO), and seven faces' affinities 0.3 and 0.4 eV off on average, and up to 0.9 and 1.2; the surface energy is untested."}, "notes": ["The band edges are the crystal's own, and leave out the face's states in the gap.", "The cut isn't flat, but goes round some atoms.", "The cut breaks 18.6 Sm–S (2.84 to 3.08 Å) bonds per nm², for the two new faces together.", "The band edges leave out the 4f levels of Sm, which may really lie in the gap and set the ionisation energy or the affinity.", "The slab is bare and stoichiometric. A learned potential (PET-OMat) chose its cut and starting positions, from which r²SCAN relaxed it, with its middle held. A reconstruction may have been missed.", "The remaining notes are on the crystal's structure and ground state.", "Sm is calculated as trivalent, with its 4f electrons held in the core, so their moment and levels are left out. Its PAW file is pslibrary's, regenerated with an added f projector that was set by agreement with VASP.", "Sm's empty 4f level may really lie below the conduction band, and narrow the gap.", "The gap in r²SCAN is typically 20 to 30% too narrow, by our tests."], "values": {"surface_energy_J_per_m2": 0.94, "ionisation_energy_eV": 5.05, "electron_affinity_eV": 3.78, "ionisation_energy_hse06_eV": 5.34, "electron_affinity_hse06_eV": 3.6, "gap_at_face_eV": 0.63, "filled_surface_states_above_valence_top_eV": 0.64, "tensile_surface_stress_averaged_over_directions_N_per_m": 0.3, "outer_atoms_move_out_from_slab_middle_A": {"Sm": -0.54}}, "structure": {"cell": {"a": 13.709, "b": 16.65, "c": 3.918}, "sites": [["Sm", "4g", 0.2482, 0.1059, 0], ["Sm", "4g", 0.311, 0.8538, 0], ["Sm", "4g", 0.4597, 0.2768, 0], ["In", "2a", 0, 0, 0], ["In", "2c", 0, 0.5, 0], ["S", "4g", 0.1114, 0.2528, 0], ["S", "4g", 0.1121, 0.885, 0], ["S", "4g", 0.182, 0.7135, 0], ["S", "4g", 0.1896, 0.4801, 0], ["S", "4g", 0.4054, 0.584, 0], ["S", "4g", 0.4794, 0.1034, 0]], "relaxed_in": "r²SCAN", "starting_structure": "a measured one from the Crystallography Open Database", "slab": {"atoms": 80, "thickness_A": 33.3, "surface_cell": {"a": 3.92, "b": 13.71, "gamma": 90.0}}}, "ground_state": {"method": "r²SCAN", "program": "our DFT code", "energy_above_hull_meV_per_atom": 0, "magnetic_order_without_4f_moments": "none"}, "notes_on_the_results": {"notes": ["Another cut of this face gives 0.87 J/m²."]}, "run_times": {"this_property": ["The learned potential PET-OMat, first guess at the structure, which DFT may not use (40 atoms): 12 s on 4 vCPUs (Intel Xeon).", "The learned potential PET-OMat, screening and relaxations of candidate slabs, 3 runs (at most 128 atoms): from 2.6 min (1 face) to 6.3 min (11 faces) on 16 vCPUs, summing to 12 min.", "Our DFT code, r²SCAN single point, 21 runs: from 16 s (40 atoms, 5 k-points, cell with vacuum) to 4.8 min (80 atoms, 42 k-points, cell with vacuum) on 16 vCPUs, summing to 24 min.", "Our DFT code, r²SCAN single point, 3 runs (40 atoms): from 31 s (18 k-points) to 43 s (64 k-points) on 4 vCPUs, summing to 1.9 min.", "Our DFT code, r²SCAN relaxation in a fixed cell, 6 runs (cell with vacuum): from 27 s (40 atoms, 5 k-points, 5 steps) to 3.7 min (160 atoms, 6 k-points, 5 steps) on 16 vCPUs, summing to 11 min.", "Our DFT code, r²SCAN relaxation in a fixed cell, 2 runs (cell with vacuum): 6 s (40 atoms, 5 k-points, 8 steps) and 7 s (80 atoms, 6 k-points, 7 steps) on one H100 GPU.", "Our DFT code, r²SCAN single point with band energies, 5 runs: from 13 s (40 atoms, 24 k-points, bands at 1 k-point) to 8.2 min (160 atoms, 12 k-points, bands at 14 k-points, cell with vacuum) on 16 vCPUs (AMD EPYC), summing to 16 min.", "Our DFT code, r²SCAN single point with band energies (40 atoms, 10 k-points, bands at 1 k-point): 23 s on 4 vCPUs (Intel Xeon).", "Our DFT code, HSE06 single point with band energies (40 atoms, 10 k-points, bands at 2 k-points): 4.3 min on 32 vCPUs (Intel Xeon).", "Our DFT code, HSE06 single point, 3 runs (40 atoms, cell with vacuum): from 11 min (5 k-points) to 33 min (10 k-points) on 16 vCPUs (AMD EPYC), summing to 58 min.", "Our DFT code, HSE06 single point (80 atoms, 6 k-points, cell with vacuum): 2.0 h on 32 vCPUs (AMD EPYC).", "Together these used 98 vCPU-hours and 13 s of an H100.", "These runs were for 5 cuts of its faces together."]}}